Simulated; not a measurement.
{"formula": "CaMg3In4", "space_group": "P4/mmm", "property": "electric field gradients and quadrupole couplings", "method": {"name": "r²SCAN", "program": "dft", "known_error": "In our tests on 74 crystals, 83 quadrupole couplings of various elements lay typically 10% from the measured ones, and within 25% four times in five, though small ones can be far off."}, "notes": ["The gradients are for atoms at rest. Vzz is the tensor's principal value of largest size. A coupling is the size of eQVzz/h, for the isotope's tabulated quadrupole moment Q (Stone, IAEA, INDC(NDS)-0833, 2021). A site's number counts its element's sites in the structure's order.", "Spin–orbit coupling is left out, which can move the gradients at and beside In. In our tests it moved some heavy elements' by next to nothing, and Bi's in Bi₂Se₃ by over half."], "caution": "Some of these results are doubtful; see the notes after them.", "values": {"sites": {"Ca": {"Vzz_1e21_V_per_m2": -0.23, "asymmetry": 0.0, "isotope": "43Ca", "quadrupole_coupling_size_MHz": 0.228, "highest_NQR_line_MHz": 0.049}, "Mg1": {"Vzz_1e21_V_per_m2": -0.2, "asymmetry": 0.0, "isotope": "25Mg", "quadrupole_coupling_size_MHz": 0.947, "highest_NQR_line_MHz": 0.284}, "Mg2": {"Vzz_1e21_V_per_m2": 0.5, "asymmetry": 0.0, "isotope": "25Mg", "quadrupole_coupling_size_MHz": 2.42, "highest_NQR_line_MHz": 0.726}, "Mg3": {"Vzz_1e21_V_per_m2": 0.4, "asymmetry": 0.0, "isotope": "25Mg", "quadrupole_coupling_size_MHz": 1.9, "highest_NQR_line_MHz": 0.571}, "In": {"Vzz_1e21_V_per_m2": 2.29, "asymmetry": 0.54, "Vzz_axis": "at right angles to c", "isotope": "115In", "quadrupole_coupling_size_MHz": 42.7, "highest_NQR_line_MHz": 6.94}}}, "structure": {"cell": {"a": 4.957, "c": 7.802}, "sites": [["Ca", "1a", 0, 0, 0], ["Mg", "1b", 0, 0, 0.5], ["Mg", "1c", 0.5, 0.5, 0], ["Mg", "1d", 0.5, 0.5, 0.5], ["In", "4i", 0, 0.5, 0.267]], "relaxed_in": "r²SCAN", "starting_structure": "a calculated one from the Alexandria database"}, "ground_state": {"method": "r²SCAN", "program": "dft", "energy_above_hull_meV_per_atom": 53, "magnetic_order": "none"}, "notes_on_the_results": {"notes": ["At In, a coarser mesh of k-points changes the gradient by 15%.", "By Löwdin's projections, In's p orbital along the axis of Vzz holds 0.86 electrons, and the two across it 0.89 each on average. These counts move charge from anions to cations, so they compare only between sites with like neighbours, and to about 0.03 electron. In our tests an imbalance of under 0.2 electron followed the gradient poorly.", "At Ca, Mg1, Mg2 and Mg3, a coarser mesh of k-points may change the gradient by up to a quarter, or by 0.04 × 10²¹ V/m² where it is small."]}, "run_times": {"this_property": ["r²SCAN single point with electric field gradients (8 atoms, 2,016 k-points): 9 s on 16 vCPUs (AMD EPYC).", "r²SCAN single point with electric field gradients (8 atoms, 968 k-points): 21 s on 4 vCPUs (AMD EPYC).", "r²SCAN single point (8 atoms, 490 k-points): 18 s on 4 vCPUs (AMD EPYC).", "Together these used 5.0 vCPU-minutes."]}}